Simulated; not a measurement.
{"stack": "HfO₂ on Ga-terminated GaAs(001)", "model": "The clean cell has 215 atoms and is 11.3 × 11.3 Å in the plane. It repeats 15 Å of GaAs and 13 Å of amorphous HfO₂, with no vacuum. The cell is a periodic stack of 15 Å of GaAs(001), at its own r²SCAN lattice in the plane, and 13 Å of amorphous HfO₂, of about 9.5 g/cm³. The channel's two faces have 30 Ga–O and 2 Ga–H bonds. The film has just enough oxygen to close every shell. The learned potentials NEP89 and PET-MAD melted the film and cooled it over about 160 ps, with restraints that kept the faces' chosen bonds, the layers and a small dipole, and kept it from crystallising. It was chosen from several such quenches for a clean gap and a weak field in the channel, in r²SCAN. r²SCAN made and undid 12 defects in it, to let it settle, and relaxed its atoms and its period. A real interface has many local structures, and this is only one model.", "method": "Plane-wave PAW DFT, with waves that fade out about a cutoff of 510 eV and end at 561, the one k-point (¼, ¼, ¼) and 0.01 eV of Gaussian smearing. The meta-GGA r²SCAN and the screened hybrid HSE06 each relaxed all the atoms, at a fixed lattice. A layer's band edges are calculated apart, in the same functional on a k-mesh, and lined up by the potential at its inner atoms. They are the bulk material's, and lack a thin layer's confinement, though a monolayer's are those of the lone sheet. A crystal's have r²SCAN's shift from spin–orbit coupling, which nothing else has, and a glass's lie in the tails of its bands. The edges of GaAs are its own crystal's, unstrained, over the whole zone and with r²SCAN's shift from spin–orbit coupling. The edges of amorphous HfO₂ are the mean highest filled and lowest empty levels of 6 bulk cells of about 110 atoms. They lie in its bands' tails, lack spin–orbit coupling, and in HSE06 scatter by 0.10 and 0.05 eV. Learned potentials quenched those cells, which were picked from more for a low energy and a wide gap, and DFT relaxed them.", "known_errors": "Against 36 measured valence offsets at insulators, HSE06 was 0.73 eV off on average (36% of their size), mostly too low. That missed our marks, but beat predicting no change between like cases. Against 21 measured barriers for electrons, counted from either edge of the channel, HSE06 was 0.62 eV off on average (19% of their size). That missed our marks, but beat predicting no change between like cases. Laboratories differ by over 1 eV on several of these pairs, and many samples have an interlayer that these stacks lack. This stack's HSE06 barrier for holes from GaAs into amorphous HfO₂, as a mean over its interfaces, is 0.19 eV (8%) under the median of 3 laboratories' measurements, which span 0.8 eV. This stack's HSE06 barrier for electrons from the valence edge of GaAs into amorphous HfO₂, as a mean over its interfaces, is 0.06 eV (2%) over one laboratory's measurement. So small an interface with a glass has a dipole of its own: over the unstrained models of SiO₂ on Si(001), HSE06's barrier for holes runs from 3.4 to 4.1 eV, a range of 18%. G₀W₀'s edges aren't shown to be better than the hybrids'. It has no vertex terms or vibrations, its gap of Si is 1.41 eV, or 26% over the 1.12 measured at room temperature, and a start from r²SCAN made seven crystals' gaps 6 to 15% narrower.", "band_offsets": [{"at": "interface 1, the upper cation-terminated (001) face of GaAs under HfO₂", "from": "GaAs", "into": "amorphous HfO₂", "barrier for holes, eV": {"HSE06": 2.18, "HISS": 2.6, "TASK": 1.73, "r²SCAN": 1.65}, "barrier for electrons, eV": {"HSE06": 2.12, "HISS": 2.13, "TASK": 2.02, "r²SCAN": 1.94}}, {"at": "interface 2, the lower cation-terminated (001) face of GaAs under HfO₂", "from": "GaAs", "into": "amorphous HfO₂", "barrier for holes, eV": {"HSE06": 2.2, "HISS": 2.58, "TASK": 1.79, "r²SCAN": 1.66}, "barrier for electrons, eV": {"HSE06": 2.11, "HISS": 2.16, "TASK": 1.96, "r²SCAN": 1.93}}], "layers": [{"material": "GaAs", "heights_angstrom": [-0.2, 15.0], "bulk_gap_eV": {"HSE06": 1.25, "HISS": 1.62, "TASK": 1.56, "r²SCAN": 0.85}, "the edges' shifts by G₀W₀ from HSE06, in the bulk crystal, eV": {"valence": -0.58, "conduction": -0.34}, "HSE06's slope of an electron's energy along z, eV/nm, by a fit that is drawn towards zero where the sites scatter": 0.05}, {"material": "amorphous HfO₂", "heights_angstrom": [15.0, 27.6], "bulk_gap_eV": {"HSE06": 5.55, "HISS": 6.36, "TASK": 5.32, "r²SCAN": 4.44}, "HSE06's slope of an electron's energy along z, eV/nm, by a fit that is drawn towards zero where the sites scatter": -0.07}], "this_cell's_own_gap_at_its_k_point_eV": {"HSE06": 2.34, "HISS": 2.66, "TASK": 2.51, "r²SCAN": 1.9}, "structure_in_HSE06": {"lattice_angstrom": [[11.336, 0.0, 0.0], [0.0, 11.336, 0.0], [0.208, -0.655, 27.745]], "symbols": ["Ga", "Ga", "Ga", "Ga", "Ga", "Ga", "Ga", "Ga", "As", "As", "As", "As", "As", "As", "As", "As", "Ga", "Ga", "Ga", "Ga", "Ga", "Ga", "Ga", "Ga", "As", "As", "As", "As", "As", "As", "As", "As", "Ga", "Ga", "Ga", "Ga", "Ga", "Ga", "Ga", "Ga", "As", "As", "As", "As", "As", "As", "As", "As", "Ga", "Ga", "Ga", "Ga", "Ga", "Ga", "Ga", "Ga", "As", "As", "As", "As", "As", "As", "As", "As", "Ga", "Ga", "Ga", "Ga", "Ga", "Ga", "Ga", "Ga", "As", "As", "As", "As", "As", "As", "As", "As", "Ga", "Ga", "Ga", "Ga", "Ga", "Ga", "Ga", "Ga", "O", "O", "O", "O", "O", "O", "O", "H", "O", "O", "O", "O", "O", "O", "O", "O", "O", "O", "O", "O", "O", "O", "O", "H", "Hf", "O", "Hf", "Hf", "Hf", "Hf", "O", "O", "O", "O", "Hf", "Hf", "O", "Hf", "Hf", "Hf", "O", "O", "Hf", "O", "O", "O", "O", "O", "Hf", "O", "O", "O", "O", "Hf", "O", "O", "Hf", "O", "O", "Hf", "O", "O", "O", "O", "Hf", "O", "O", "Hf", "O", "O", "Hf", "Hf", "O", "O", "O", "O", "Hf", "O", "O", "O", "Hf", "O", "O", "O", "O", "Hf", "O", "O", "O", "O", "O", "Hf", "O", "Hf", "O", "O", "Hf", "O", "O", "O", "Hf", "O", "Hf", "Hf", "O", "Hf", "Hf", "O", "O", "Hf", "O", "Hf", "O", "O", "O", "O", "Hf", "O", "Hf", "O", "Hf", "O", "O", "Hf", "Hf", "O", "Hf"], "positions_angstrom": [[-0.27, 3.06, 0.37], [3.37, -0.47, 0.21], [0.41, 8.16, 0.57], [2.51, 5.54, 0.46], [5.92, 2.69, 0.44], [8.3, 0.37, 0.24], [5.51, 8.31, 0.23], [8.69, 5.58, 0.77], [1.35, 4.07, 1.9], [4.35, 1.29, 1.66], [1.68, 9.83, 1.76], [4.21, 6.88, 1.75], [7.16, 4.16, 1.94], [9.94, 1.38, 1.75], [7.19, 9.78, 1.53], [10.13, 7.04, 2.01], [0.13, -0.08, 3.08], [2.93, 2.66, 3.16], [0.11, 5.56, 3.4], [2.92, 8.35, 3.24], [5.81, -0.16, 3.08], [8.59, 2.72, 3.29], [5.7, 5.61, 3.23], [8.59, 8.53, 3.17], [1.5, 1.29, 4.59], [4.31, 4.13, 4.6], [1.54, 6.98, 4.73], [4.37, 9.81, 4.57], [7.16, 1.26, 4.6], [9.98, 4.13, 4.72], [7.17, 7.04, 4.58], [10.05, 9.89, 4.59], [0.11, 2.7, 6.05], [2.93, -0.13, 6.0], [0.08, 8.43, 6.04], [2.96, 5.55, 6.09], [5.76, 2.72, 6.01], [8.62, -0.08, 6.04], [5.76, 8.42, 6.02], [8.54, 5.6, 6.04], [1.52, 4.12, 7.45], [4.34, 1.3, 7.41], [1.51, 9.82, 7.48], [4.37, 7.0, 7.47], [7.15, 4.15, 7.47], [10.02, 1.32, 7.48], [7.18, 9.83, 7.43], [9.99, 7.01, 7.43], [0.09, -0.1, 8.92], [2.97, 2.73, 8.84], [0.08, 5.56, 8.81], [2.93, 8.4, 8.9], [5.76, -0.09, 8.84], [8.61, 2.74, 8.89], [5.76, 5.59, 8.91], [8.57, 8.41, 8.85], [1.58, 1.34, 10.26], [4.34, 4.15, 10.29], [1.49, 6.91, 10.25], [4.37, 9.84, 10.28], [7.17, 1.3, 10.29], [10.03, 4.19, 10.29], [7.18, 7.03, 10.31], [9.93, 9.82, 10.28], [0.21, 2.8, 11.64], [2.97, -0.06, 11.71], [0.01, 8.32, 11.58], [2.89, 5.52, 11.74], [5.78, 2.75, 11.69], [8.48, -0.16, 11.78], [5.77, 8.46, 11.74], [8.61, 5.62, 11.71], [1.52, 4.12, 13.26], [4.39, 1.39, 13.17], [1.5, 9.7, 12.86], [4.34, 7.0, 13.04], [7.18, 4.22, 13.12], [10.09, 1.35, 12.89], [7.06, 9.8, 13.34], [9.97, 7.02, 13.18], [-0.18, -0.45, 14.07], [3.27, 3.0, 14.65], [0.27, 5.85, 14.52], [2.79, 8.29, 14.39], [6.01, 0.34, 14.68], [8.61, 2.64, 14.26], [5.58, 5.5, 14.49], [8.69, 8.51, 14.71], [4.3, 4.4, 15.31], [-1.53, -1.38, 14.95], [1.65, 6.98, 15.09], [7.6, 1.27, 14.91], [0.55, -0.12, 15.73], [3.12, 2.03, 16.17], [-0.25, 5.45, 16.27], [3.37, 9.27, 15.44], [5.82, 0.85, 16.47], [9.04, 2.98, 16.05], [5.95, 6.09, 16.2], [8.22, 7.8, 16.38], [-1.3, 3.73, 27.58], [5.08, -2.07, 27.18], [7.31, 0.93, 27.22], [1.77, 6.3, 27.52], [0.51, 1.79, 26.46], [2.48, -0.71, 26.62], [0.08, 7.91, 26.56], [3.09, 3.87, 26.66], [5.73, 3.07, 26.65], [9.57, -0.67, 26.47], [5.85, 6.23, 26.7], [8.24, 5.92, 27.49], [9.85, 4.24, 25.57], [1.71, -2.35, 17.8], [-1.44, -2.55, 25.64], [2.29, -10.92, 21.16], [10.41, 3.83, 17.29], [-1.72, 16.03, 20.2], [24.88, -6.19, 17.63], [6.74, 1.15, 21.81], [-0.42, 8.13, 16.5], [14.83, -4.07, 17.19], [1.4, 6.56, 25.42], [2.41, 10.38, 24.71], [9.26, 6.53, 21.11], [12.77, 7.03, 17.15], [-3.68, 13.45, 20.3], [6.68, 4.96, 22.43], [10.3, 20.5, 18.74], [2.28, 4.58, 20.58], [4.75, -6.64, 25.69], [7.71, -7.23, 20.84], [7.99, -2.99, 26.12], [-10.65, 17.76, 23.53], [2.54, 7.32, 20.07], [7.97, 17.59, 23.35], [12.22, 8.96, 19.67], [3.91, 14.74, 24.2], [0.21, 6.95, 18.86], [-2.18, 13.67, 18.57], [4.07, 14.81, 18.27], [1.45, 6.38, 21.5], [10.11, 8.32, 23.74], [14.56, -5.13, 22.44], [4.15, 7.63, 23.86], [3.49, 13.51, 21.72], [6.54, 13.29, 18.64], [4.52, 6.74, 20.54], [-7.19, -11.42, 22.14], [3.32, 11.12, 17.17], [1.61, 10.74, 22.76], [16.84, 9.11, 16.84], [10.03, 6.31, 23.1], [0.61, 4.56, 25.58], [13.64, 8.29, 24.55], [4.55, 12.71, 17.95], [12.11, 14.11, 17.14], [-1.44, 0.17, 23.17], [12.99, 0.93, 17.02], [4.87, 9.97, 20.8], [14.05, -1.27, 20.06], [16.37, 8.44, 19.37], [-0.07, 15.19, 19.2], [11.67, 13.31, 24.03], [11.27, 14.46, 22.45], [5.03, 4.75, 21.31], [15.72, -3.01, 21.96], [9.91, 4.24, 23.54], [4.71, 12.79, 23.39], [8.83, 11.79, 20.44], [-2.2, 2.15, 25.3], [7.64, -1.07, 24.08], [5.35, 6.05, 18.72], [9.74, 7.33, 17.89], [-5.45, 0.71, 24.85], [-8.35, -10.24, 24.5], [11.37, 0.29, 18.19], [12.97, 15.22, 23.23], [-1.6, 14.08, 21.09], [6.4, -3.76, 17.52], [9.27, -6.02, 18.31], [-3.26, -0.38, 22.27], [-4.56, -1.65, 21.3], [5.57, 5.63, 24.06], [6.16, 9.85, 25.29], [6.02, 7.99, 24.59], [11.15, -6.25, 21.54], [-4.89, 6.79, 21.36], [3.81, -2.0, 17.89], [20.58, -1.95, 21.64], [10.55, 12.04, 25.14], [-0.27, 9.85, 22.63], [-3.41, 7.8, 18.91], [1.92, 2.91, 25.08], [7.39, 6.52, 25.3], [12.13, 1.87, 21.05], [-11.17, 21.56, 24.78], [1.99, 14.89, 18.85], [2.48, 1.53, 18.95], [3.39, 15.39, 22.24], [0.45, -3.16, 21.52], [15.68, -1.57, 24.43], [8.76, 11.15, 17.21], [4.91, -0.19, 19.17], [10.48, 10.19, 16.95], [-11.12, 10.74, 20.67], [4.24, 5.26, 17.27], [9.62, -5.06, 25.29], [7.92, 8.04, 20.86], [19.1, 15.72, 25.52], [3.34, 6.12, 25.23], [18.46, 2.35, 25.33], [-3.51, 1.46, 17.02], [6.36, 3.04, 23.58], [-0.75, 12.47, 19.85]]}, "run_times": ["r²SCAN relaxation (215 atoms): 188 s on 16 vCPUs (AMD EPYC).", "r²SCAN single point with a search for lower states in the DFT code (215 atoms): 187 s on 32 vCPUs (AMD EPYC).", "HSE06 relaxation (215 atoms): 30 s on one H200.", "HSE06 single point with a search for lower states in the DFT code (215 atoms): 75 s on one H200.", "HISS single point with a search for lower states in the DFT code (215 atoms): 84 s on one H200.", "TASK single point with a search for lower states in the DFT code (215 atoms): 180 s on 32 vCPUs (AMD EPYC)."]}